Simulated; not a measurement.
{"formula": "BaZn2O3", "space_group": "Immm", "property": "self-trapping of a carrier as a small polaron", "of": {"carrier": "hole"}, "method": {"name": "r²SCAN supercell at one k-point, searched from several distortions in PBEsol, with the carrier's self-interaction avoided by taking its energy from an orbital of the distorted, neutral cell and its forces from a run with a twentieth of it, and corrected for the cell's size", "program": "VASP 6.6.1, with our DFT code for the permittivities, and pydefect 0.10.1 for the correction", "known_error": "In 34 cases in oxides and halides, of which only three were free holes, it agreed with measurement on whether a carrier traps itself."}, "notes": ["The supercell has 54 atoms, and its images lie 9.9 Å apart. In that cell, at one mean-value k-point, away from Γ, VASP relaxed five starting distortions with PBEsol, and then with r²SCAN the two lowest that stayed localised. In r²SCAN, at that k-point, the undistorted cell's highest filled orbital is 73% on O and 26% on Zn, counting only what lies within spheres about the atoms. The hole's level is the energy of the highest filled orbital of the distorted, neutral cell.", "The remaining notes are on the crystal's structure and ground state.", "The gap of an oxide of Zn, Cd, In or tetravalent Sn in r²SCAN is often half the real one."], "caution": "Some of these results are doubtful; see the notes after them.", "structure": {"cell": {"a": 3.531, "b": 4.31, "c": 10.47}, "sites": [["Ba", "2a", 0, 0, 0], ["Zn", "4i", 0, 0, 0.3111], ["O", "2c", 0.5, 0.5, 0], ["O", "4j", 0.5, 0, 0.2146]], "relaxed_in": "r²SCAN", "starting_structure": "a calculated one from the Alexandria database"}, "values": {"trapping_energy_eV": null}, "ground_state": {"method": "r²SCAN", "program": "our DFT code", "energy_above_hull_meV_per_atom": 23, "magnetic_order": "none"}, "notes_on_the_results": {"notes": ["The numbers below aren't settled, and the hole may not be trapped at all, since it is spread over many atoms, and bound only by the correction for the cell's size.", "The hole may trap itself, but gains only 0.10 eV over a free one at the valence-band top, which is within this method's error. Its level lies 1.03 eV above that edge, and the distortion costs 0.93 eV of that. In this small cell the hole is on the verge of spreading out, so these numbers are for the lowest-energy structure in which it stayed localised. The true polaron may be a little wider, with a slightly different energy, and its level's depth is less certain than usual.", "24% of its orbital is on one Zn, with 48% in all on four O nearby. The Zn's 5 bonds to O, of 1.98 to 2.17 Å, change by between −0.20 and +0.01 Å.", "These energies already include pydefect's correction for the cell's small size, mostly for the ions' polarisation beyond it. It lowers the hole's energy by 0.40 eV and deepens its level by 0.75 eV, but those parts depend on the supercell, and only the totals belong to the crystal. The correction uses a high-frequency permittivity of 4.4, and a static permittivity of 16 to 39 by axis.", "Other starting structures left the hole on a pair of O that were 2.88 Å apart, 0.10 eV higher (too little to tell which is truly lower). The hole lies partly in Zn's 3d levels, which r²SCAN puts too high, so it may truly sit elsewhere, with another energy.", "Hopping barrier: not settled, since at a hop's midpoint the carrier spreads too far for this cell to show whether it is still bound."]}, "run_times": {"this_property": ["Our DFT code, r²SCAN single point (6 atoms, 128 k-points): 3 s on 4 vCPUs (AMD EPYC 9R14).", "Our DFT code, r²SCAN DFPT Γ-point phonons, permittivity and Born charges with their ground state (6 atoms, 200 k-points, further k-points of its own for the field's response): 15 s on 16 vCPUs (AMD EPYC).", "pydefect, finite-size charge corrections, 9 runs: 2 to 4 s each on 4 vCPUs (AMD EPYC), summing to 26 s."]}}